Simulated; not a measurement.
{"material": "amorphous SiO₂/largely crystalline HfO₂ with an oxide layer of Th, at 10.9×10¹⁴ cations/cm²", "family": "thinner and thicker dipole layers between amorphous silica and largely crystalline hafnia", "design": {"dopant": "Th", "codopant": null, "share": 50, "cations": 12}, "added_cations_1e14_per_cm2": {"Th": 10.88}, "method": "Learned potentials made this structure. NEP89 quenched the two films, and PET-MAD relaxed them, and then, with every mass set to 25 u, melted the middle of the stack at 5000 K, held it at 3200 K for 4.5 ps, cooled it to 1400 K in 9 ps and then to 100 K, and relaxed it. r²SCAN at 500 eV (PAW, Γ point, dipole correction) then relaxed it for up to 12 steps, towards 0.12 eV/Å. Atoms tagged 0 stayed where the potentials put them, and those tagged 2 moved as one body. The undoped stacks' and crystalline oxides' values were calculated beforehand in the DFT code, with the same PAW files. A threshold shift is the vacuum step of a blank, which is the same stack with a layer of HfO₂, less this stack's. The blank's layer has as many cations as this one. What HSE06 adds to the blank is taken from a blank with eight. No cell was tested for whether bonds still join the silica to the hafnia.", "check_against_measurements": "At this dose the method failed its check. With La, Al and Y, mean shifts from the blank were 0.37 V off, where predicting no shift gives 0.29, though the three came out in the measured order. From the stack with no layer, which wasn't the check's zero, they were 0.20 V off. The measured values were interpolated or scaled from other doses, and the other elements and quantities are unchecked at this one. No measured shift was compared for Th.", "limits": "There is no silicon channel, gate metal or fixed charge, and the layer was put at the interface by hand. The potentials have no explicit long-range electrostatics. PET-MAD's energies favour large dipoles more than r²SCAN's do, so it probably exaggerates differences between layers. The slab's free faces can set its gap. The melt's height is fixed by an assumed volume for each oxide, which the added thickness mostly repeats.", "note": "This is one small glass. Its step scatters from glass to glass by 0.6 to 1.2 V, depending on the layer, so only the mean of many is a prediction. A state's shares are as the DFT code divides it among the atoms, and another division would give other shares.", "zero_of_the_shifts": "The blank only adds HfO₂ to HfO₂, which should shift nothing, yet its vacuum step lies 0.41 ± 0.05 V from that of the stack with no layer, for an unknown cause. So the zero of these shifts is unsure by about that much, and those from the blank were mostly more negative than the measured ones.", "threshold_shift_of_all_cells_V": {"mean": -0.515, "standard_error": 0.069, "cells": 127, "mean_from_the_stack_with_no_layer": -0.105}, "r2SCAN": {"vacuum_step_hafnia_less_silica_eV": -0.612, "slab_gap_eV": 3.879, "highest_filled_state_shares": {"O": 0.95, "Si": 0.0, "Hf": 0.05, "Th": 0.0}, "lowest_empty_state_shares": {"O": 0.43, "Si": 0.04, "Hf": 0.01, "Th": 0.52}, "threshold_shift_V": -1.074, "largest_force_left_eV_per_angstrom": 0.102, "dopants": {"Th": {"effective_coordination_number": 5.83, "oxygen_bond_angstrom": 2.342, "share_of_its_oxygens_on_Si": 0.38, "share_of_its_oxygens_on_Hf": 0.47}}, "Si_O_Si_bridges": 40, "oxygens_on_one_Si": 16, "O_O_bonds": 0}, "structure_from_the_learned_potentials": {"cell_angstrom": [10.5, 10.5, 31.0], "elements": "O O O O O Si O Si O O O O Si O Si O Si O Si O O O O Si O Si Si Si O Si O O O Si O Si Si O Si Si O O Si O O Si O Si O O O O O O O Si Si O O O O Si O O O O O O Si O O Si O Hf O O O O Hf Hf O O Hf O O Hf O O Hf O Hf O O O O O Hf O Hf O O O O O O O Hf O O O Hf Hf Hf O O Hf O Hf Hf O O O Hf Hf Hf O O O O O O Hf Hf Hf O O Hf O O O O O O Hf Th Th O Th Th O O O O O O O O Th O O O O Th O O Th O O Th Th O Th O Th O O O O Th O", "tags": "000101110101011001100000000101101110000000101101110011000101111110111101122221211211221121212222121122221221211221121212221111222112111211111212111111111111111111111111111111111111", "positions_angstrom": [[1.98, 3.914, 8.102], [7.871, 2.614, 8.22], [5.545, 5.747, 6.724], [0.65, 7.071, 11.644], [4.013, 0.08, 6.143], [3.314, 4.352, 12.495], [3.735, 4.617, 10.952], [0.625, 5.468, 11.746], [9.98, 6.447, 5.342], [5.718, 8.348, 10.67], [4.756, 4.007, 8.491], [9.885, 7.898, 13.74], [0.583, 4.335, 8.831], [9.324, 9.156, 11.548], [3.17, 9.295, 14.544], [0.914, 9.46, 9.081], [7.845, 2.907, 6.604], [1.772, 4.805, 12.668], [2.056, 0.008, 9.679], [8.814, 4.104, 6.083], [8.344, 1.584, 5.769], [6.611, 7.559, 8.401], [1.002, 4.284, 5.688], [5.262, 9.753, 6.76], [1.362, 9.98, 6.567], [8.335, 0.04, 6.291], [10.143, 5.045, 6.182], [8.795, 0.236, 11.545], [5.351, 8.254, 6.136], [7.49, 4.592, 14.722], [1.267, 9.488, 12.444], [2.798, 0.661, 8.395], [3.983, 9.195, 15.969], [0.121, 8.404, 12.387], [1.85, 5.089, 18.718], [9.176, 7.733, 5.98], [5.084, 4.227, 6.922], [10.095, 8.07, 7.277], [2.203, 3.553, 6.514], [0.196, 9.522, 7.632], [6.27, 3.27, 6.354], [4.989, 9.603, 8.347], [4.438, 8.835, 9.642], [9.394, 0.018, 7.546], [8.739, 1.136, 10.211], [5.024, 4.169, 10.064], [2.123, 1.965, 6.209], [4.15, 6.613, 14.469], [9.695, 1.023, 12.638], [8.299, 3.769, 10.635], [6.756, 10.362, 6.631], [8.835, 9.25, 5.362], [4.12, 5.286, 13.541], [3.494, 2.76, 12.811], [10.26, 2.956, 9.004], [2.582, 0.539, 6.796], [6.294, 7.138, 6.853], [3.294, 9.655, 10.401], [7.734, 7.048, 6.172], [3.992, 6.265, 16.059], [7.856, 6.362, 11.769], [8.257, 4.808, 11.908], [6.022, 5.483, 10.145], [9.806, 4.843, 12.447], [1.581, 1.11, 10.72], [10.331, 5.324, 7.784], [5.608, 2.843, 10.77], [0.818, 5.003, 10.238], [8.775, 2.625, 9.553], [8.518, 3.538, 15.43], [3.7, 4.014, 6.105], [5.775, 6.986, 9.677], [1.951, 10.1, 21.41], [1.882, 7.32, 24.13], [5.379, 0.637, 25.658], [0.131, 0.95, 23.832], [5.378, 3.444, 25.596], [3.523, 2.012, 20.179], [8.882, 2.07, 24.126], [1.955, 0.734, 19.717], [6.354, 9.406, 17.212], [1.879, 0.637, 25.653], [3.864, 3.734, 21.309], [10.367, 5.031, 20.415], [5.383, 8.697, 25.604], [5.382, 7.321, 24.135], [4.345, 4.695, 19.495], [5.333, 4.941, 21.81], [3.632, 9.985, 25.23], [1.817, 7.6, 22.061], [0.133, 9.987, 25.228], [5.442, 10.128, 21.743], [3.631, 0.951, 23.838], [8.882, 5.884, 25.656], [5.377, 5.883, 25.658], [7.135, 8.729, 23.653], [1.401, 1.055, 16.379], [0.131, 6.203, 23.836], [5.391, 1.025, 20.336], [6.863, 5.615, 18.355], [1.88, 5.883, 25.651], [3.631, 6.204, 23.836], [1.878, 3.444, 25.591], [7.131, 6.205, 23.843], [9.944, 0.352, 16.547], [3.625, 3.473, 23.641], [0.129, 4.733, 25.22], [7.168, 8.031, 19.796], [0.131, 8.724, 23.65], [7.471, 5.411, 20.738], [9.223, 1.28, 20.537], [3.627, 4.734, 25.222], [5.38, 2.069, 24.129], [8.647, 2.49, 21.974], [4.975, 7.287, 18.311], [7.133, 9.987, 25.234], [5.383, 2.286, 21.995], [1.88, 2.069, 24.122], [7.256, 9.054, 21.531], [1.884, 8.695, 25.599], [8.88, 3.445, 25.594], [0.126, 3.475, 23.637], [1.664, 6.1, 20.569], [5.552, 6.274, 20.09], [0.136, 8.945, 21.504], [8.981, 10.197, 21.87], [7.129, 3.478, 23.643], [7.131, 0.954, 23.844], [8.883, 8.696, 25.608], [10.379, 10.252, 19.718], [0.432, 7.673, 19.895], [7.129, 4.734, 25.227], [7.02, 3.716, 21.615], [3.701, 8.831, 21.485], [8.934, 7.667, 21.852], [8.886, 0.638, 25.655], [0.285, 3.676, 18.99], [8.106, 6.121, 14.813], [5.444, 7.608, 21.815], [2.025, 10.298, 17.897], [2.219, 4.636, 21.704], [3.64, 8.727, 23.648], [1.571, 4.661, 15.935], [8.882, 7.323, 24.136], [7.594, 8.076, 13.234], [8.394, 9.84, 17.864], [5.167, 2.488, 17.567], [2.99, 8.19, 17.903], [10.452, 6.078, 15.903], [7.276, 0.061, 12.118], [9.587, 4.888, 17.77], [3.211, 1.889, 15.876], [3.382, 7.282, 20.152], [6.612, 2.733, 19.883], [9.12, 2.41, 18.804], [7.35, 4.155, 13.13], [3.042, 7.75, 14.026], [5.386, 1.362, 12.379], [0.636, 2.164, 20.446], [6.249, 4.631, 15.768], [7.355, 0.21, 19.921], [1.176, 7.478, 16.874], [5.273, 0.753, 16.151], [0.5, 1.946, 14.749], [7.773, 9.612, 14.796], [6.397, 7.088, 16.642], [3.977, 10.367, 13.563], [1.809, 10.1, 14.91], [3.291, 4.018, 17.168], [8.919, 6.558, 19.479], [4.182, 7.26, 9.241], [7.298, 3.436, 17.736], [1.591, 2.432, 17.95], [1.574, 1.125, 12.958], [8.662, 7.638, 17.281], [6.267, 1.689, 14.299], [3.926, 9.988, 19.684], [5.622, 7.318, 14.301], [8.732, 1.267, 14.815], [7.452, 1.274, 16.801]]}, "structure_after_r2SCAN": {"cell_angstrom": [10.5, 10.5, 31.0], "elements": "O O O O O Si O Si O O O O Si O Si O Si O Si O O O O Si O Si Si Si O Si O O O Si O Si Si O Si Si O O Si O O Si O Si O O O O O O O Si Si O O O O Si O O O O O O Si O O Si O Hf O O O O Hf Hf O O Hf O O Hf O O Hf O Hf O O O O O Hf O Hf O O O O O O O Hf O O O Hf Hf Hf O O Hf O Hf Hf O O O Hf Hf Hf O O O O O O Hf Hf Hf O O Hf O O O O O O Hf Th Th O Th Th O O O O O O O O Th O O O O Th O O Th O O Th Th O Th O Th O O O O Th O", "tags": "000101110101011001100000000101101110000000101101110011000101111110111101122221211211221121212222121122221221211221121212221111222112111211111212111111111111111111111111111111111111", "positions_angstrom": [[1.98, 3.914, 8.102], [7.871, 2.614, 8.22], [5.545, 5.747, 6.724], [0.683, 7.121, 11.634], [4.013, 0.08, 6.143], [3.299, 4.397, 12.458], [3.721, 4.635, 10.911], [0.61, 5.52, 11.73], [9.98, 6.447, 5.342], [5.691, 8.346, 10.668], [4.756, 4.007, 8.491], [9.869, 7.915, 13.708], [0.583, 4.335, 8.831], [9.341, 9.19, 11.514], [3.04, 9.384, 14.551], [0.914, 9.46, 9.081], [7.845, 2.907, 6.604], [1.741, 4.792, 12.622], [2.047, 0.016, 9.683], [8.814, 4.104, 6.083], [8.344, 1.584, 5.769], [6.611, 7.559, 8.401], [1.002, 4.284, 5.688], [5.262, 9.753, 6.76], [1.362, 9.98, 6.567], [8.335, 0.04, 6.291], [10.143, 5.045, 6.182], [8.763, 0.248, 11.504], [5.351, 8.254, 6.136], [7.41, 4.732, 14.706], [1.251, 9.561, 12.468], [2.798, 0.661, 8.395], [3.852, 9.295, 15.977], [0.128, 8.451, 12.379], [1.702, 5.319, 18.734], [9.176, 7.733, 5.98], [5.084, 4.227, 6.922], [10.095, 8.07, 7.277], [2.203, 3.553, 6.514], [0.196, 9.522, 7.632], [6.27, 3.27, 6.354], [4.989, 9.603, 8.347], [4.422, 8.827, 9.635], [9.394, 0.018, 7.546], [8.737, 1.145, 10.168], [5.022, 4.179, 10.058], [2.123, 1.965, 6.209], [4.077, 6.715, 14.416], [9.62, 1.07, 12.607], [8.301, 3.799, 10.635], [6.756, 10.362, 6.631], [8.835, 9.25, 5.362], [4.08, 5.407, 13.449], [3.488, 2.808, 12.783], [10.26, 2.956, 9.004], [2.582, 0.539, 6.796], [6.294, 7.138, 6.853], [3.292, 9.664, 10.398], [7.734, 7.048, 6.172], [3.906, 6.32, 15.984], [7.828, 6.427, 11.704], [8.235, 4.882, 11.884], [6.024, 5.485, 10.127], [9.78, 4.922, 12.436], [1.6, 1.144, 10.705], [10.331, 5.324, 7.784], [5.612, 2.846, 10.738], [0.796, 5.04, 10.221], [8.77, 2.65, 9.557], [8.504, 3.744, 15.409], [3.7, 4.014, 6.105], [5.766, 6.988, 9.673], [1.781, 10.349, 21.388], [1.72, 7.624, 24.12], [5.218, 0.94, 25.648], [-0.03, 1.254, 23.821], [5.217, 3.748, 25.586], [3.342, 2.277, 20.19], [8.721, 2.373, 24.115], [1.796, 0.987, 19.699], [6.233, 9.632, 17.18], [1.718, 0.941, 25.643], [3.705, 3.995, 21.32], [10.2, 5.264, 20.411], [5.221, 9.001, 25.594], [5.221, 7.625, 24.124], [4.187, 4.919, 19.49], [5.158, 5.227, 21.798], [3.471, 10.289, 25.219], [1.636, 7.858, 22.052], [-0.028, 10.291, 25.217], [5.284, 10.417, 21.71], [3.469, 1.255, 23.828], [8.72, 6.188, 25.645], [5.215, 6.187, 25.647], [6.974, 9.033, 23.642], [1.265, 1.257, 16.372], [-0.03, 6.507, 23.825], [5.224, 1.306, 20.291], [6.682, 5.84, 18.293], [1.718, 6.187, 25.641], [3.469, 6.508, 23.825], [1.716, 3.748, 25.58], [6.969, 6.508, 23.832], [9.809, 0.578, 16.524], [3.463, 3.777, 23.63], [-0.033, 5.037, 25.21], [7.021, 8.281, 19.766], [-0.031, 9.028, 23.639], [7.292, 5.661, 20.703], [9.06, 1.544, 20.564], [3.466, 5.038, 25.211], [5.218, 2.373, 24.118], [8.495, 2.787, 21.969], [4.749, 7.496, 18.261], [6.971, 10.291, 25.223], [5.232, 2.569, 21.974], [1.718, 2.372, 24.112], [7.087, 9.323, 21.504], [1.723, 8.999, 25.589], [8.718, 3.749, 25.584], [-0.035, 3.779, 23.627], [1.485, 6.333, 20.603], [5.37, 6.52, 20.059], [-0.026, 9.205, 21.483], [8.823, 10.468, 21.876], [6.968, 3.782, 23.632], [6.97, 1.258, 23.834], [8.721, 9.0, 25.597], [10.208, 10.504, 19.708], [0.279, 7.914, 19.856], [6.968, 5.038, 25.216], [6.855, 3.99, 21.612], [3.553, 9.11, 21.467], [8.778, 7.935, 21.821], [8.724, 0.942, 25.645], [0.131, 3.902, 18.996], [7.981, 6.28, 14.774], [5.294, 7.895, 21.79], [1.869, 10.503, 17.885], [2.044, 4.864, 21.708], [3.478, 9.031, 23.638], [1.415, 4.795, 15.975], [8.721, 7.627, 24.125], [7.565, 8.163, 13.198], [8.282, 10.097, 17.863], [5.032, 2.577, 17.662], [2.719, 8.366, 17.934], [10.277, 6.205, 15.881], [7.228, 0.045, 12.015], [9.404, 5.093, 17.791], [3.093, 2.088, 15.894], [3.213, 7.522, 20.166], [6.502, 2.984, 19.889], [8.974, 2.613, 18.786], [7.322, 4.249, 13.115], [2.942, 7.844, 13.996], [5.295, 1.313, 12.297], [0.473, 2.408, 20.457], [6.154, 4.712, 15.721], [7.207, 0.46, 19.909], [1.049, 7.66, 16.752], [5.104, 0.913, 16.146], [0.392, 2.074, 14.683], [7.764, 9.728, 14.711], [6.226, 7.348, 16.65], [3.872, 10.435, 13.57], [1.717, 10.256, 14.929], [3.16, 4.225, 17.206], [8.755, 6.786, 19.487], [4.175, 7.259, 9.216], [7.155, 3.63, 17.752], [1.427, 2.621, 17.96], [1.494, 1.235, 12.963], [8.487, 7.868, 17.288], [6.165, 1.709, 14.208], [3.754, 10.261, 19.682], [5.532, 7.458, 14.26], [8.599, 1.427, 14.758], [7.317, 1.492, 16.716]]}, "run_times": ["melt and quench of 2 cells with the learned potential PET-MAD, 64 runs (180 atoms): 2,198 to 5,347 s each on 4 vCPUs (AMD EPYC, Intel Xeon).", "r²SCAN relaxation, 127 runs (180 atoms): 214 to 1,680 s each on 16 vCPUs (AMD EPYC, Intel Xeon).", "HSE06 single point, 4 runs (180 atoms): 546 to 1,137 s each on 16 vCPUs (AMD EPYC, Intel Xeon)."]}